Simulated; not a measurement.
{"formula": "Tl4Ca3Cl10", "space_group": "I4/mmm", "property": "Bader charges", "method": {"name": "r²SCAN+rVV10, with Bader's analysis of the density", "program": "our DFT code", "known_error": "In our tests on over 100 crystals, our DFT code's and VASP's mean charges of an element differed by 0.01 e in the median, and by about 0.3 e at most, in perchlorates, where our DFT code's match a calculation with all the electrons."}, "notes": ["A Bader charge is not an oxidation state: in a salt it's usually smaller, and in an alloy it also counts how the atoms share the space.", "Our own script averages the atoms' charges, and gives any maximum of the density on a bond between two like atoms of a non-metal or metalloid to those atoms.", "The values leave out spin–orbit coupling.", "The remaining notes are on the crystal's structure and ground state.", "Without spin–orbit coupling, the gap in r²SCAN+rVV10 of a halide of Tl or Pb is typically about 10% too narrow.", "With spin–orbit coupling a gap in r²SCAN+rVV10 is usually too narrow, so it needn't be nearer the real one than the gap without."], "values": {"mean_charges_e": {"Tl": 0.8, "Ca": 1.57, "Cl": -0.79}, "mean_basin_volumes_Å3": {"Tl": 35.0, "Ca": 12.2, "Cl": 33.1}}, "structure": {"cell": {"a": 5.286, "c": 36.707}, "sites": [["Tl", "4e", 0, 0, 0.299], ["Tl", "4e", 0, 0, 0.4303], ["Ca", "2a", 0, 0, 0], ["Ca", "4e", 0, 0, 0.1452], ["Cl", "4c", 0, 0.5, 0], ["Cl", "4e", 0, 0, 0.0721], ["Cl", "4e", 0, 0, 0.2176], ["Cl", "8g", 0, 0.5, 0.1406]], "relaxed_in": "r²SCAN+rVV10", "starting_structure": "a calculated one from the Alexandria database"}, "ground_state": {"method": "r²SCAN+rVV10", "program": "our DFT code", "energy_above_hull_meV_per_atom": 57, "magnetic_order": "none"}, "run_times": {"this_property": ["Our DFT code, r²SCAN+rVV10 single point with Bader charges (17 atoms, 81 k-points): 19 s on 4 vCPUs (AMD EPYC)."]}}